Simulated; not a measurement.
{"formula": "BiRhO3", "space_group": "Pnma", "property": "surface energy and band edges", "of": {"face": "(0 1 1)", "termination": "half a plane of Rh, with O at 0.57 Å and Bi at 1.04 Å beneath it as cut"}, "method": {"name": "r²SCAN on a slab, with HSE06 for the band edges that are marked so", "program": "dft", "known_error": "In our tests on ten faces, ionisation energies were on average 0.4 eV off in HSE06 and 0.8 in r²SCAN, and up to 1.1 and 1.7 too low (MgO), and seven faces' affinities 0.3 and 0.4 eV off on average, and up to 0.9 and 1.2; the surface energy is untested."}, "notes": ["The band edges are the crystal's own, and leave out the face's states in the gap.", "The cut leaves half of one plane on each side, and a face that ends in a whole plane can have very different values.", "The cut breaks 10.9 Rh–O (2.05 to 2.09 Å) and 7.2 Bi–O (2.33 Å) bonds per nm², besides 7.2 Bi–O (2.74 Å) contacts, for the two new faces together.", "The slab is bare and stoichiometric. A learned potential (PET-OMat) chose its cut and starting positions, from which r²SCAN relaxed it, with its middle held. A reconstruction may have been missed.", "The remaining notes are on the crystal's structure and ground state.", "A real form can lie above another if it is made at high pressure or temperature. DFT can also misrank two forms, as r²SCAN puts rutile above anatase, and hcp Co above bcc."], "caution": "The crystal's structure or ground state is in some doubt; see the notes after the results.", "values": {"surface_energy_J_per_m2": 0.88, "ionisation_energy_eV": 4.3, "electron_affinity_eV": 3.65, "ionisation_energy_hse06_eV": 4.9, "electron_affinity_hse06_eV": 3.19, "gap_at_face_eV": 0.53, "empty_surface_states_below_conduction_bottom_eV": 0.11, "tensile_surface_stress_averaged_over_directions_N_per_m": -0.4, "outer_atoms_move_out_from_slab_middle_A": {"Rh": -0.68}}, "structure": {"cell": {"a": 5.853, "b": 7.756, "c": 5.361}, "sites": [["Bi", "4c", 0.0632, 0.25, 0.4846], ["Rh", "4a", 0, 0, 0], ["O", "4c", 0.4589, 0.25, 0.618], ["O", "8d", 0.1865, 0.5428, 0.6723]], "relaxed_in": "r²SCAN", "starting_structure": "a calculated one from the Materials Project", "slab": {"atoms": 100, "thickness_A": 22.0, "surface_cell": {"a": 5.85, "b": 9.43, "gamma": 90.0}}}, "ground_state": {"method": "r²SCAN", "program": "dft", "energy_above_hull_meV_per_atom": 26, "magnetic_order": "none"}, "notes_on_the_results": {"notes": ["The band edges in HSE06 rest on its gap for the crystal, of 1.71 eV. In our tests on eight semiconductors of Ru or Ir, HSE06's gaps were 0.3 eV wider than measured on average, and r²SCAN's were the nearer in six.", "The values leave out spin–orbit coupling, which takes the crystal's gap from 0.64 to 0.61 eV, and can move both band edges.", "The remaining notes are on the crystal's structure and ground state.", "Another structure of this formula, one built by analogy with a form of CaRhO₃, in space group Cmcm, lies 25 meV per atom below the crystal.", "In our tests on compounds of Rh, Ir, Pd, Pt or Au with oxygen or a halogen, so narrow a gap in r²SCAN was typically 45 to 65% narrower than HSE06's, which may itself be too wide."]}, "run_times": {"this_property": ["The learned potential PET-OMat, first guess at the structure, which DFT may not use (20 atoms): 10 s on 4 vCPUs (AMD EPYC).", "The learned potential PET-OMat, screening and relaxations of candidate slabs, 4 runs: from 79 s (at most 128 atoms, 1 face) to 7.4 min (at most 128 atoms, 12 faces) on 16 vCPUs, summing to 15 min.", "r²SCAN relaxation in a fixed cell, 6 runs (cell with vacuum): from 26 s (40 atoms, 15 k-points, 8 steps) to 2.1 min (100 atoms, 12 k-points, 8 steps) on 16 vCPUs, summing to 6.6 min.", "r²SCAN single point, 10 runs: from 16 s (60 atoms, 6 k-points, cell with vacuum) to 2.4 min (60 atoms, 110 k-points, cell with vacuum) on 16 vCPUs, summing to 9.7 min.", "r²SCAN single point, 5 runs: from 14 s (20 atoms, 120 k-points) to 43 s (40 atoms, 9 k-points, cell with vacuum) on 4 vCPUs (Intel Xeon), summing to 2.4 min.", "r²SCAN single point with band energies, 3 runs (cell with vacuum): from 64 s (60 atoms, 24 k-points, bands at 22 k-points) to 3.2 min (100 atoms, 15 k-points, bands at 18 k-points) on 16 vCPUs, summing to 5.6 min.", "r²SCAN single point with band energies, 2 runs (20 atoms, bands at 1 k-point): 13 s (64 k-points) and 13 s (90 k-points) on 4 vCPUs (Intel Xeon).", "HSE06 single point with band energies (20 atoms, 64 k-points, bands at 4 k-points): 62 s on 16 vCPUs (AMD EPYC).", "HSE06 single point, 3 runs (cell with vacuum): from 46 s to 3.6 min (both of those: 40 atoms, 9 k-points) on 16 vCPUs, summing to 7.9 min.", "Together these used 12 vCPU-hours.", "These runs were for 4 cuts of its faces together."]}}